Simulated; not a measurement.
{"formula": "Li7Ge2", "space_group": "Cmmm", "property": "surface energy and work function", "of": {"face": "(1 0 0)", "termination": "2 Li, with Li3Ge at 0.24 Å beneath it as cut"}, "method": {"name": "r²SCAN on a slab", "program": "dft", "known_error": "In our r²SCAN tests, work functions were 0.2 eV too low on average and up to 0.7 (37 faces of 16 crystals), and five elements' mean surface energies within 21% of measurement; compounds' are untested."}, "notes": ["The surface stress is rough: in our test on one face of a metal, it went from 0.8 to 1.9 N/m with the mesh and the thickness.", "The slab is bare and stoichiometric. A learned potential (PET-OMat) chose its cut and starting positions, from which r²SCAN relaxed it. A reconstruction may have been missed, and no other thickness was tried.", "The remaining notes are on the crystal's structure and ground state.", "A real form can lie above another if it is made at high pressure or temperature. DFT can also misrank two forms, as r²SCAN puts rutile above anatase, and hcp Co above bcc."], "caution": "The crystal's structure or ground state is in some doubt; see the notes after the results.", "values": {"surface_energy_J_per_m2": 0.58, "work_function_eV": 2.52, "tensile_surface_stress_averaged_over_directions_N_per_m": 0.6, "outer_atoms_move_out_from_slab_middle_A": {"Li": 0.05}}, "structure": {"cell": {"a": 9.16, "b": 13.179, "c": 4.477}, "sites": [["Li", "2a", 0, 0, 0], ["Li", "2c", 0.5, 0, 0.5], ["Li", "4g", 0.3399, 0, 0], ["Li", "4j", 0, 0.1722, 0.5], ["Li", "8p", 0.1831, 0.161, 0], ["Li", "8q", 0.1574, 0.3423, 0.5], ["Ge", "4h", 0.154, 0, 0.5], ["Ge", "4i", 0, 0.3204, 0]], "relaxed_in": "r²SCAN", "starting_structure": "a calculated one from the Materials Project", "slab": {"atoms": 54, "thickness_A": 13.7, "surface_cell": {"a": 4.48, "b": 13.18, "gamma": 90.0}}}, "ground_state": {"method": "r²SCAN", "program": "dft", "energy_above_hull_meV_per_atom": 19, "magnetic_order": "none"}, "notes_on_the_results": {"notes": ["The cut breaks 27.1 Li–Li (2.56 to 2.97 Å) and 20.3 Li–Ge (2.70 to 2.91 Å) bonds per nm², besides 10.2 Li–Li (3.11 to 3.14 Å) contacts, for the two new faces together.", "The remaining notes are on the crystal's structure and ground state.", "Another structure of this formula, one built by analogy with a form of Li₇Pb₂, in space group P-3m1, lies 9 meV per atom below the crystal."]}, "run_times": {"this_property": ["The learned potential PET-OMat, first guess at the structure, which DFT may not use (18 atoms): 11 s on 4 vCPUs (AMD EPYC).", "The learned potential PET-OMat, screening and relaxations of candidate slabs, 4 runs: from 2.4 min (at most 112 atoms, 1 face) to 8.7 min (at most 112 atoms, 13 faces) on 16 vCPUs (AMD EPYC), summing to 18 min.", "r²SCAN relaxation in a fixed cell, 5 runs (cell with vacuum): from 26 s (54 atoms, 27 k-points, 4 steps) to 84 s (72 atoms, 25 k-points, 9 steps) on 16 vCPUs, summing to 3.8 min.", "r²SCAN single point, 9 runs: from 12 s (18 atoms, 819 k-points) to 52 s (72 atoms, 49 k-points, cell with vacuum) on 16 vCPUs, summing to 4.8 min.", "Together these used 7.2 vCPU-hours.", "These runs were for 5 cuts of its faces together."]}}